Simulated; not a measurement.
{"formula": "LiCu2Sn", "space_group": "P6_3/mmc", "property": "Bader charges", "method": {"name": "r²SCAN, with Bader's analysis of the density", "program": "our DFT code", "known_error": "In our tests on over 100 crystals, our DFT code's and VASP's mean charges of an element differed by 0.01 e in the median, and by about 0.3 e at most, in perchlorates, where our DFT code's match a calculation with all the electrons."}, "notes": ["A Bader charge is not an oxidation state: in a salt it's usually smaller, and in an alloy it also counts how the atoms share the space.", "Our own script averages the atoms' charges, and gives any maximum of the density on a bond between two like atoms of a non-metal or metalloid to those atoms.", "Electrons between the atoms, as in an electride, count as an atom's unless the density has a maximum there.", "The values leave out spin–orbit coupling."], "caution": "The crystal's structure or ground state is in some doubt; see the notes after the results.", "structure": {"cell": {"a": 4.277, "c": 7.567}, "sites": [["Li", "2a", 0, 0, 0], ["Cu", "4f", "1/3", "2/3", 0.5896], ["Sn", "2c", "1/3", "2/3", 0.25]], "relaxed_in": "r²SCAN", "starting_structure": "a calculated one from the Materials Project"}, "values": {"mean_charges_e": {"Li": 0.86, "Cu": -0.38, "Sn": -0.11}, "mean_basin_volumes_Å3": {"Li": 3.4, "Cu": 16.2, "Sn": 24.1}}, "ground_state": {"method": "r²SCAN", "program": "our DFT code", "energy_above_hull_meV_per_atom": 15, "magnetic_order": "none"}, "notes_on_the_results": {"notes": ["The remaining notes are on the crystal's structure and ground state.", "Learned potentials relaxed some other structures of this formula and put them higher, and DFT didn't calculate them, so one may still be lower."]}, "run_times": {"this_property": ["Our DFT code, r²SCAN single point with Bader charges (8 atoms, 1,008 k-points): 17 s on 4 vCPUs (AMD EPYC)."]}}